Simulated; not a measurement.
{"material": "Yb₃Si₅ on AlP(001)", "family": "semiconductors under one contact", "design": {"semiconductor": "AlP", "face": "(001)", "contact": "Yb3Si5"}, "name": "Yb₃Si₅ on AlP(001)", "semiconductor": "AlP", "semiconductor_face": "(001)", "contact": "Yb3Si5", "contact_structure": "AlB₂ type with ordered vacancies", "contact_space_group": "P-62m", "spin": "none, so any magnetic order is left out", "terminating_element": null, "segregated_element": null, "method": "Periodic cells of alternating semiconductor and contact, each with two interfaces and its own orientation of the contact, which takes the strain. The learned potential PET-MAD chose each cell's endings and arrangement. Our DFT code then relaxed all but the semiconductor's middle in r²SCAN (PAW, 480 eV). A barrier joins r²SCAN's Fermi level to the bulk's HSE06 band edges through the electrostatic potential in that middle, with spin–orbit coupling in the valence edge. It and the interface energy are means of the cell's two interfaces. The interface energy is against the bulk semiconductor and the strained contact, whose strain energy is r²SCAN's, at the chemical potentials given, which are in the middle of any range that is left free, and against the pure element for any added atoms. What any stress in that crystal adds to their difference is taken out. The comparison with measurements doesn't test that strain energy. The interface energy with no reservoir has each cell at the potentials that favour it least, of those that the two crystals allow. A relaxation has settled once its forces are under 0.12 eV/Å and the next step promises under 0.03 eV, or once they are under 0.35 eV/Å and two steps have gained under 0.03 eV.", "check_against_measurements": {"summary": "The calculated electron barriers were compared with 84 published values, for cleanly laid metals and a few silicides on 16 semiconductors, and their difference between two semiconductors under one contact was 0.42 eV off (root mean square), or 0.38 eV without two partly finished cases. Diamond, SiC, GaN and ZnO were then set aside, as their barriers had been 0.6 to 1.2 eV off in separate checks of changing the contact, and on the other eleven it was 0.30 eV off, against 0.58 eV for predicting none, with barriers that were 0.16 eV too low on average, and nearly 0.4 eV on ZnS, ZnTe and CdTe. The difference between two contacts on one III–V crystal was worse than predicting none, and so was that between two nitrides or other such compounds on Si or Ge. On Ge, counting a later comparison, six of the seven contacts that were calculated under 0.35 eV measure 0.49 to 0.60. The ordered alloys, InAs, GaSb, AlSb, AlP, BP, BAs, BeTe, CdSe, the polar faces of CdS, compound contacts on any of these but Si and Ge, hole barriers, interface energies and the effect of changing the face are unchecked.", "properties": {"electron barrier": {"bar": "missed, with an error in a change of 0.42 eV, against a bar of 0.40 and 1.50 for predicting no change, once two partly finished cases are counted", "least_change_taken_as_resolved": "0.45 eV"}}, "failed": {"a barrier's change between two contacts on one III–V crystal": "an error in a change of 0.22 eV, against a bar of 0.40 and 0.17 for predicting no change", "a barrier's change between two nitrides or other such compounds on Si or Ge": "an error in a change of 0.36 eV, against a bar of 0.40 and 0.26 for predicting no change"}}, "notes": ["every interface is clean and at 0 K; the search lets the outer 3 to 4 Å of each crystal mix, which for a reactive metal can take up most or all of the contact, as that may be only 11 Å thick", "the search is short and can miss the lowest arrangement, and the barriers have no image lowering or band bending", "the k-mesh is shifted to leave out the zone's centre, so states at a band's very edge aren't sampled; a negative barrier means that the Fermi level lies in the band, and its size is rough", "VASP supplied the band edges' small steps from the k-mesh to the true extrema, and the spin–orbit shift"], "caution": "Some of these results are doubtful; see the notes after them.", "electron_barrier_eV": 0.27, "hole_barrier_eV": 1.99, "hse06_band_gap_eV": 2.26, "interface_energy_J_per_m2": 0.04, "interface_energy_with_no_reservoir_J_per_m2": 0.9, "values_are": "means over the cells", "cells_without_a_result": 0, "barrier_standard_error_eV": null, "barrier_standard_error_is": null, "chemical_potentials_against_the_elements_eV": {"Al": -0.75, "P": -0.75, "Yb": -0.79, "Si": -0.47}, "cells": [{"contact_face": "(11-21)", "contact_strains_percent": [3.3, -5.1], "area_angstrom2": 59.9, "formula": "Al32P36Si20Yb16", "electron_barrier_eV": 0.5, "hole_barrier_eV": 1.76, "interface_energy_J_per_m2": 0.14, "rough_electron_barriers_at_the_semiconductors_upper_and_lower_faces_from_the_field_in_its_middle_eV": null, "k_mesh": [4, 4, 1], "largest_force_eV_per_angstrom": 0.116, "relaxation_settled": true, "thickest_mixed_layer_angstrom": 0.0, "contact_atoms": 36, "contact_atoms_over_3.6_angstrom_from_the_semiconductors": 26, "structure_from_the_learned_potential": {"lattice_angstrom": [[7.738, 0.0, 0.0], [0.0, 7.738, 0.0], [2.923, -0.988, 37.037]], "species": ["Si", "Si", "Yb", "Yb", "Yb", "Si", "Si", "Si", "Si", "Yb", "Yb", "Yb", "Yb", "P", "P", "P", "P", "Al", "Al", "Al", "Al", "P", "P", "P", "P", "Al", "Al", "Al", "Al", "P", "P", "P", "P", "Al", "Al", "Al", "Al", "P", "P", "P", "P", "Al", "Al", "Al", "Al", "P", "P", "P", "P", "Al", "Al", "Al", "Al", "P", "P", "P", "P", "Al", "Al", "Al", "Al", "P", "P", "P", "P", "Al", "Al", "Al", "Al", "P", "P", "P", "P", "Al", "Al", "Al", "Al", "P", "P", "P", "P", "Si", "Yb", "Yb", "Yb", "Si", "Si", "Si", "Si", "Yb", "Yb", "Yb", "Si", "Si", "Si", "Si", "Si", "Si", "Yb", "Yb", "Yb", "Si", "Si", "Si"], "cartesian_positions_angstrom": [[2.461, 4.352, -15.428], [5.086, 1.716, -15.442], [7.181, 3.912, -15.03], [2.003, 1.307, -15.044], [4.616, 6.417, -14.951], [1.627, 6.139, -14.219], [6.726, 0.678, -14.176], [4.219, 3.473, -14.238], [0.131, 2.082, -12.721], [2.093, 4.019, -11.873], [5.772, 3.919, -11.556], [1.972, 7.695, -11.515], [5.798, 7.733, -11.396], [3.863, 1.974, -10.422], [0.009, 5.778, -10.379], [3.888, 5.798, -10.337], [-0.002, 1.959, -10.339], [2.017, 1.972, -8.907], [1.92, 5.77, -8.892], [5.838, 5.784, -8.855], [5.698, 1.963, -8.865], [1.934, 7.746, -7.568], [5.807, 0.008, -7.538], [1.933, 3.863, -7.513], [5.807, 3.866, -7.497], [3.862, 3.87, -6.131], [3.859, 0.0, -6.158], [0.008, 3.863, -6.131], [0.013, 0.008, -6.159], [3.869, 5.804, -4.788], [3.869, 1.935, -4.788], [0.0, 5.804, -4.788], [0.0, 1.935, -4.788], [5.804, 1.935, -3.42], [5.804, 5.804, -3.42], [1.935, 1.935, -3.42], [1.935, 5.804, -3.42], [5.804, 3.869, -2.052], [5.804, 0.0, -2.052], [1.935, 3.869, -2.052], [1.935, 0.0, -2.052], [0.0, 0.0, -0.684], [0.0, 3.869, -0.684], [3.869, 0.0, -0.684], [3.869, 3.869, -0.684], [0.0, 1.935, 0.684], [0.0, 5.804, 0.684], [3.869, 1.935, 0.684], [3.869, 5.804, 0.684], [1.935, 5.804, 2.052], [1.935, 1.935, 2.052], [5.804, 5.804, 2.052], [5.804, 1.935, 2.052], [1.935, 0.0, 3.42], [1.935, 3.869, 3.42], [5.804, 0.0, 3.42], [5.804, 3.869, 3.42], [3.869, 3.869, 4.788], [3.869, 0.0, 4.788], [7.738, 3.869, 4.788], [7.738, 0.0, 4.788], [3.865, 5.806, 6.147], [3.878, 1.93, 6.155], [7.74, 5.807, 6.162], [7.73, 1.933, 6.164], [1.941, 1.934, 7.515], [5.793, 5.812, 7.522], [1.944, 5.805, 7.53], [5.799, 1.925, 7.556], [5.782, 3.889, 8.889], [1.953, 3.862, 8.886], [1.951, 0.008, 8.893], [5.791, 7.713, 8.931], [0.01, 3.802, 10.215], [0.035, 0.029, 10.261], [3.856, 3.83, 10.295], [3.838, 0.081, 10.318], [0.015, 5.76, 11.644], [7.639, 1.924, 11.634], [3.883, 5.829, 11.696], [3.961, 1.965, 11.767], [1.945, 5.585, 12.908], [5.879, 3.882, 13.012], [5.839, 0.012, 13.104], [1.857, 2.513, 13.526], [1.141, 7.339, 14.198], [5.176, 5.552, 15.6], [2.592, 0.521, 15.743], [7.483, 2.906, 15.767], [2.028, 5.147, 16.144], [7.262, -0.069, 16.628], [4.596, 2.616, 16.604], [4.205, 7.176, 16.933], [6.772, 4.69, 17.074], [1.58, 2.169, 17.008], [5.218, 0.553, 18.742], [0.432, 5.483, 18.827], [2.394, 3.526, 18.804], [7.306, 2.652, 19.314], [4.817, 5.31, 19.304], [2.235, 0.154, 19.254], [4.253, 2.363, 19.77], [7.025, 7.335, 19.793], [2.78, 5.827, 21.445]]}, "structure_relaxed_in_r2scan": {"lattice_angstrom": [[7.738, 0.0, 0.0], [0.0, 7.738, 0.0], [3.01, -0.87, 36.343]], "species": ["Si", "Si", "Yb", "Yb", "Yb", "Si", "Si", "Si", "Si", "Yb", "Yb", "Yb", "Yb", "P", "P", "P", "P", "Al", "Al", "Al", "Al", "P", "P", "P", "P", "Al", "Al", "Al", "Al", "P", "P", "P", "P", "Al", "Al", "Al", "Al", "P", "P", "P", "P", "Al", "Al", "Al", "Al", "P", "P", "P", "P", "Al", "Al", "Al", "Al", "P", "P", "P", "P", "Al", "Al", "Al", "Al", "P", "P", "P", "P", "Al", "Al", "Al", "Al", "P", "P", "P", "P", "Al", "Al", "Al", "Al", "P", "P", "P", "P", "Si", "Yb", "Yb", "Yb", "Si", "Si", "Si", "Si", "Yb", "Yb", "Yb", "Si", "Si", "Si", "Si", "Si", "Si", "Yb", "Yb", "Yb", "Si", "Si", "Si"], "cartesian_positions_angstrom": [[2.46, 4.353, -15.072], [5.045, 1.745, -15.154], [7.199, 3.909, -14.781], [2.004, 1.348, -14.847], [4.613, 6.446, -14.771], [1.687, 6.274, -14.073], [6.731, 0.628, -14.029], [4.34, 3.603, -13.996], [0.147, 2.112, -12.625], [2.14, 4.047, -11.92], [5.792, 3.877, -11.413], [1.929, 7.708, -11.418], [5.839, 7.767, -11.316], [3.849, 1.966, -10.452], [0.012, 5.772, -10.419], [3.906, 5.823, -10.41], [-0.016, 1.92, -10.307], [2.012, 1.968, -8.926], [1.939, 5.756, -8.941], [5.835, 5.795, -8.896], [5.678, 1.95, -8.874], [1.94, 7.73, -7.586], [5.803, 0.0, -7.543], [1.937, 3.865, -7.532], [5.798, 3.874, -7.524], [3.863, 3.872, -6.149], [3.855, -0.005, -6.172], [0.004, 3.865, -6.155], [0.019, 0.004, -6.177], [3.869, 5.804, -4.788], [3.869, 1.935, -4.788], [0.0, 5.804, -4.788], [0.0, 1.935, -4.788], [5.804, 1.935, -3.42], [5.804, 5.804, -3.42], [1.935, 1.935, -3.42], [1.935, 5.804, -3.42], [5.804, 3.869, -2.052], [5.804, 0.0, -2.052], [1.935, 3.869, -2.052], [1.935, 0.0, -2.052], [0.0, 0.0, -0.684], [0.0, 3.869, -0.684], [3.869, 0.0, -0.684], [3.869, 3.869, -0.684], [0.0, 1.935, 0.684], [0.0, 5.804, 0.684], [3.869, 1.935, 0.684], [3.869, 5.804, 0.684], [1.935, 5.804, 2.052], [1.935, 1.935, 2.052], [5.804, 5.804, 2.052], [5.804, 1.935, 2.052], [1.935, 0.0, 3.42], [1.935, 3.869, 3.42], [5.804, 0.0, 3.42], [5.804, 3.869, 3.42], [3.869, 3.869, 4.788], [3.869, 0.0, 4.788], [7.738, 3.869, 4.788], [7.738, 0.0, 4.788], [3.861, 5.805, 6.159], [3.871, 1.928, 6.159], [7.739, 5.805, 6.182], [7.731, 1.931, 6.175], [1.941, 1.927, 7.546], [5.784, 5.804, 7.556], [1.946, 5.798, 7.572], [5.79, 1.912, 7.57], [5.757, 3.864, 8.912], [1.958, 3.847, 8.932], [1.962, 0.007, 8.944], [5.778, 7.716, 8.964], [-0.015, 3.786, 10.232], [0.024, 0.017, 10.293], [3.857, 3.816, 10.375], [3.842, 0.062, 10.401], [-0.016, 5.732, 11.66], [7.607, 1.923, 11.684], [3.897, 5.802, 11.778], [3.985, 1.952, 11.884], [1.914, 5.448, 12.929], [5.921, 3.883, 12.976], [5.908, -0.017, 13.034], [1.803, 2.36, 13.514], [1.061, 7.25, 14.171], [5.108, 5.507, 15.478], [2.494, 0.454, 15.692], [7.378, 2.81, 15.622], [2.026, 5.154, 16.039], [7.263, -0.065, 16.499], [4.56, 2.638, 16.493], [4.234, 7.225, 16.742], [6.84, 4.724, 16.816], [1.6, 2.252, 16.787], [5.228, 0.616, 18.503], [0.506, 5.508, 18.602], [2.398, 3.658, 18.596], [7.322, 2.712, 18.974], [4.948, 5.393, 18.974], [2.28, 0.308, 19.01], [4.333, 2.505, 19.436], [7.124, 7.445, 19.424], [2.814, 5.842, 20.889]]}}, {"contact_face": "(11-20)", "contact_strains_percent": [0.6, -6.0], "area_angstrom2": 89.8, "formula": "Al54P61Si39Yb30", "electron_barrier_eV": 0.15, "hole_barrier_eV": 2.11, "interface_energy_J_per_m2": -0.14, "rough_electron_barriers_at_the_semiconductors_upper_and_lower_faces_from_the_field_in_its_middle_eV": null, "k_mesh": [4, 2, 1], "largest_force_eV_per_angstrom": 0.102, "relaxation_settled": false, "thickest_mixed_layer_angstrom": 1.4, "contact_atoms": 69, "contact_atoms_over_3.6_angstrom_from_the_semiconductors": 46, "structure_from_the_learned_potential": {"lattice_angstrom": [[0.0, 7.738, 0.0], [-11.608, 0.0, 0.0], [-1.921, 1.936, 42.381]], "species": ["Si", "Si", "Si", "Si", "Si", "Si", "P", "Si", "Si", "Si", "Yb", "Yb", "Yb", "Yb", "Yb", "Yb", "P", "P", "P", "P", "P", "P", "Al", "Al", "Al", "Al", "Al", "Al", "P", "P", "P", "P", "P", "P", "Al", "Al", "Al", "Al", "Al", "Al", "P", "P", "P", "P", "P", "P", "Al", "Al", "Al", "Al", "Al", "Al", "P", "P", "P", "P", "P", "P", "Al", "Al", "Al", "Al", "Al", "Al", "P", "P", "P", "P", "P", "P", "Al", "Al", "Al", "Al", "Al", "Al", "P", "P", "P", "P", "P", "P", "Al", "Al", "Al", "Al", "Al", "Al", "P", "P", "P", "P", "P", "P", "Al", "Al", "Al", "Al", "Al", "Al", "P", "P", "P", "P", "P", "P", "Al", "Al", "Al", "Al", "Al", "Al", "P", "P", "P", "P", "P", "P", "Al", "Al", "Al", "Al", "Al", "Al", "P", "P", "P", "P", "P", "P", "Yb", "Yb", "Yb", "Yb", "Yb", "Yb", "Si", "Si", "Si", "Si", "Si", "Si", "Si", "Si", "Si", "Si", "Yb", "Yb", "Yb", "Yb", "Yb", "Yb", "Si", "Si", "Si", "Si", "Si", "Si", "Si", "Si", "Si", "Si", "Yb", "Yb", "Yb", "Yb", "Yb", "Yb", "Si", "Si", "Si", "Si", "Si", "Si", "Si", "Si", "Si", "Si", "Yb", "Yb", "Yb", "Yb", "Yb", "Yb"], "cartesian_positions_angstrom": [[-3.826, 7.734, -17.138], [-7.902, 7.742, -17.001], [-7.704, 3.869, -16.865], [-3.938, 3.871, -16.882], [-0.02, 3.87, -16.767], [-11.575, 7.741, -16.814], [-5.801, 7.744, -16.047], [-1.984, 7.743, -15.788], [-9.648, 3.877, -15.624], [-1.993, 3.872, -15.632], [-7.675, 5.898, -14.433], [-7.676, 1.849, -14.433], [-3.981, 5.871, -14.411], [-3.982, 1.874, -14.411], [-11.592, 5.899, -14.359], [-11.591, 1.848, -14.358], [-5.823, 3.873, -13.213], [-1.958, 3.877, -13.175], [-9.657, 3.876, -13.162], [-9.634, 7.743, -13.102], [-1.941, 7.746, -13.024], [-5.811, 7.744, -12.889], [-11.608, 3.871, -11.668], [-3.959, 3.871, -11.673], [-7.664, 3.871, -11.664], [-11.556, 7.741, -11.616], [-3.878, 7.741, -11.549], [-7.767, 7.741, -11.56], [0.006, 5.787, -10.287], [0.005, 1.956, -10.287], [-3.858, 5.769, -10.263], [-3.857, 1.974, -10.263], [-7.754, 1.97, -10.261], [-7.755, 5.774, -10.261], [-5.807, 1.953, -8.891], [-5.808, 5.789, -8.891], [-1.928, 5.783, -8.891], [-1.928, 1.958, -8.89], [-9.674, 1.962, -8.882], [-9.674, 5.78, -8.882], [-1.932, 7.739, -7.552], [-9.678, 7.74, -7.55], [-5.804, 7.74, -7.548], [-5.802, 3.87, -7.515], [-1.926, 3.87, -7.512], [-9.681, 3.87, -7.502], [-7.736, 3.87, -6.144], [-7.74, 0.0, -6.161], [-3.868, 3.87, -6.145], [-3.869, 0.0, -6.16], [-0.001, 3.87, -6.135], [-0.0, 0.0, -6.158], [-7.738, 5.804, -4.788], [-7.738, 1.935, -4.788], [-3.869, 5.804, -4.788], [-3.869, 1.935, -4.788], [0.0, 5.804, -4.788], [0.0, 1.935, -4.788], [-5.804, 1.935, -3.42], [-5.804, 5.804, -3.42], [-1.935, 1.935, -3.42], [-1.935, 5.804, -3.42], [-9.673, 1.935, -3.42], [-9.673, 5.804, -3.42], [-5.804, 3.869, -2.052], [-5.804, 0.0, -2.052], [-1.935, 3.869, -2.052], [-1.935, 0.0, -2.052], [-9.673, 3.869, -2.052], [-9.673, 0.0, -2.052], [-3.869, 0.0, -0.684], [-3.869, 3.869, -0.684], [0.0, 0.0, -0.684], [0.0, 3.869, -0.684], [-7.738, 0.0, -0.684], [-7.738, 3.869, -0.684], [-3.869, 1.935, 0.684], [-3.869, 5.804, 0.684], [0.0, 1.935, 0.684], [0.0, 5.804, 0.684], [-7.738, 1.935, 0.684], [-7.738, 5.804, 0.684], [-1.935, 5.804, 2.052], [-1.935, 1.935, 2.052], [-9.673, 5.804, 2.052], [-9.673, 1.935, 2.052], [-5.804, 5.804, 2.052], [-5.804, 1.935, 2.052], [-1.935, 0.0, 3.42], [-1.935, 3.869, 3.42], [-9.673, 0.0, 3.42], [-9.673, 3.869, 3.42], [-5.804, 0.0, 3.42], [-5.804, 3.869, 3.42], [0.0, 3.869, 4.788], [0.0, 0.0, 4.788], [-7.738, 3.869, 4.788], [-7.738, 0.0, 4.788], [-3.869, 3.869, 4.788], [-3.869, 0.0, 4.788], [-0.008, 5.804, 6.162], [-0.0, 1.934, 6.159], [-7.729, 5.803, 6.162], [-7.748, 1.934, 6.162], [-3.87, 5.804, 6.159], [-3.862, 1.934, 6.162], [-5.804, 1.934, 7.518], [-9.673, 5.804, 7.516], [-9.683, 1.934, 7.535], [-5.794, 5.803, 7.536], [-1.944, 5.803, 7.536], [-1.926, 1.934, 7.536], [-5.792, 0.008, 8.901], [-9.686, 7.729, 8.899], [-9.686, 3.878, 8.898], [-5.791, 3.859, 8.901], [-1.934, 7.737, 8.915], [-1.935, 3.869, 8.914], [-7.739, 0.002, 10.236], [-7.739, 3.872, 10.236], [-3.867, 0.041, 10.282], [-11.608, 3.909, 10.28], [-11.607, 7.701, 10.282], [-3.866, 3.83, 10.283], [-7.728, 5.807, 11.681], [-7.753, 1.938, 11.682], [-11.595, 1.937, 11.678], [-3.881, 5.806, 11.684], [-3.858, 1.935, 11.82], [-0.012, 5.804, 11.819], [-5.802, 0.021, 13.07], [-5.802, 3.841, 13.072], [-9.675, 7.711, 13.075], [-9.676, 3.89, 13.076], [-1.931, 3.864, 13.084], [-1.931, 7.739, 13.088], [-3.86, 5.802, 14.48], [-0.009, 1.932, 14.493], [-7.743, 1.933, 14.531], [-7.749, 5.802, 14.53], [-1.998, 1.934, 15.649], [-1.874, 5.801, 15.647], [-5.73, 1.933, 15.648], [-9.754, 5.803, 15.662], [-5.794, 5.807, 15.722], [-9.688, 1.936, 15.743], [0.009, 3.875, 16.877], [0.008, -0.007, 16.876], [-3.882, 3.861, 16.864], [-3.879, 7.746, 16.864], [-7.742, 3.872, 16.89], [-7.744, -0.001, 16.89], [-1.955, 5.803, 18.087], [-1.921, 1.934, 18.093], [-5.908, 5.806, 18.143], [-5.908, 1.934, 18.107], [-9.574, 5.801, 18.131], [-9.567, 1.933, 18.167], [-11.581, 5.807, 19.314], [-11.565, 1.938, 19.335], [-3.916, 5.806, 19.316], [-3.915, 1.936, 19.306], [-5.89, 3.872, 20.48], [-5.89, 0.002, 20.482], [-9.622, 3.884, 20.511], [-9.622, 7.727, 20.51], [-1.936, 3.87, 20.54], [-1.936, 0.003, 20.541], [-7.75, 5.804, 21.775], [-7.77, 1.935, 21.742], [-0.089, 5.805, 21.773], [-0.086, 1.936, 21.798], [-3.804, 5.802, 21.745], [-3.798, 1.934, 21.748], [-5.772, 5.808, 22.98], [-5.797, 1.942, 22.91], [-9.727, 5.807, 23.002], [-9.7, 1.94, 22.999], [-0.105, 3.893, 24.196], [-0.103, -0.015, 24.197], [-3.757, 3.892, 24.153], [-3.756, 7.719, 24.152], [-7.755, 3.901, 24.192], [-7.756, -0.024, 24.191]]}, "structure_relaxed_in_r2scan": {"lattice_angstrom": [[0.0, 7.738, 0.0], [-11.608, 0.0, 0.0], [-1.93, 1.932, 41.283]], "species": ["Si", "Si", "Si", "Si", "Si", "Si", "P", "Si", "Si", "Si", "Yb", "Yb", "Yb", "Yb", "Yb", "Yb", "P", "P", "P", "P", "P", "P", "Al", "Al", "Al", "Al", "Al", "Al", "P", "P", "P", "P", "P", "P", "Al", "Al", "Al", "Al", "Al", "Al", "P", "P", "P", "P", "P", "P", "Al", "Al", "Al", "Al", "Al", "Al", "P", "P", "P", "P", "P", "P", "Al", "Al", "Al", "Al", "Al", "Al", "P", "P", "P", "P", "P", "P", "Al", "Al", "Al", "Al", "Al", "Al", "P", "P", "P", "P", "P", "P", "Al", "Al", "Al", "Al", "Al", "Al", "P", "P", "P", "P", "P", "P", "Al", "Al", "Al", "Al", "Al", "Al", "P", "P", "P", "P", "P", "P", "Al", "Al", "Al", "Al", "Al", "Al", "P", "P", "P", "P", "P", "P", "Al", "Al", "Al", "Al", "Al", "Al", "P", "P", "P", "P", "P", "P", "Yb", "Yb", "Yb", "Yb", "Yb", "Yb", "Si", "Si", "Si", "Si", "Si", "Si", "Si", "Si", "Si", "Si", "Yb", "Yb", "Yb", "Yb", "Yb", "Yb", "Si", "Si", "Si", "Si", "Si", "Si", "Si", "Si", "Si", "Si", "Yb", "Yb", "Yb", "Yb", "Yb", "Yb", "Si", "Si", "Si", "Si", "Si", "Si", "Si", "Si", "Si", "Si", "Yb", "Yb", "Yb", "Yb", "Yb", "Yb"], "cartesian_positions_angstrom": [[-3.846, 7.739, -16.748], [-7.962, 7.739, -16.673], [-7.555, 3.87, -16.569], [-4.063, 3.87, -16.568], [-0.013, 3.87, -16.724], [-11.581, 7.739, -16.686], [-5.871, 7.739, -15.792], [-1.913, 7.739, -15.482], [-9.637, 3.87, -15.522], [-1.973, 3.87, -15.494], [-7.679, 5.886, -14.357], [-7.678, 1.853, -14.357], [-4.006, 5.864, -14.373], [-4.006, 1.876, -14.373], [-11.566, 5.842, -14.368], [-11.566, 1.898, -14.368], [-5.816, 3.87, -13.209], [-1.971, 3.87, -13.155], [-9.627, 3.87, -13.152], [-9.639, 7.739, -13.143], [-1.96, 7.739, -13.109], [-5.84, 7.739, -12.883], [-11.604, 3.869, -11.72], [-3.971, 3.87, -11.695], [-7.647, 3.869, -11.682], [-11.514, 7.739, -11.685], [-3.925, 7.739, -11.58], [-7.798, 7.739, -11.573], [-0.003, 5.792, -10.325], [-0.003, 1.947, -10.325], [-3.85, 5.772, -10.279], [-3.85, 1.967, -10.279], [-7.758, 1.968, -10.266], [-7.758, 5.77, -10.266], [-5.805, 1.94, -8.921], [-5.805, 5.798, -8.921], [-1.922, 5.787, -8.919], [-1.922, 1.951, -8.919], [-9.688, 1.958, -8.915], [-9.688, 5.78, -8.915], [-1.929, 7.738, -7.556], [-9.681, 7.738, -7.558], [-5.802, 7.738, -7.548], [-5.801, 3.869, -7.534], [-1.924, 3.869, -7.527], [-9.688, 3.869, -7.518], [-7.738, 3.869, -6.165], [-7.743, 0.0, -6.176], [-3.869, 3.869, -6.165], [-3.866, 0.0, -6.173], [-0.003, 3.869, -6.15], [0.0, 0.0, -6.171], [-7.738, 5.804, -4.788], [-7.738, 1.935, -4.788], [-3.869, 5.804, -4.788], [-3.869, 1.935, -4.788], [0.0, 5.804, -4.788], [0.0, 1.935, -4.788], [-5.804, 1.935, -3.42], [-5.804, 5.804, -3.42], [-1.935, 1.935, -3.42], [-1.935, 5.804, -3.42], [-9.673, 1.935, -3.42], [-9.673, 5.804, -3.42], [-5.804, 3.869, -2.052], [-5.804, 0.0, -2.052], [-1.935, 3.869, -2.052], [-1.935, 0.0, -2.052], [-9.673, 3.869, -2.052], [-9.673, 0.0, -2.052], [-3.869, 0.0, -0.684], [-3.869, 3.869, -0.684], [0.0, 0.0, -0.684], [0.0, 3.869, -0.684], [-7.738, 0.0, -0.684], [-7.738, 3.869, -0.684], [-3.869, 1.935, 0.684], [-3.869, 5.804, 0.684], [0.0, 1.935, 0.684], [0.0, 5.804, 0.684], [-7.738, 1.935, 0.684], [-7.738, 5.804, 0.684], [-1.935, 5.804, 2.052], [-1.935, 1.935, 2.052], [-9.673, 5.804, 2.052], [-9.673, 1.935, 2.052], [-5.804, 5.804, 2.052], [-5.804, 1.935, 2.052], [-1.935, 0.0, 3.42], [-1.935, 3.869, 3.42], [-9.673, 0.0, 3.42], [-9.673, 3.869, 3.42], [-5.804, 0.0, 3.42], [-5.804, 3.869, 3.42], [0.0, 3.869, 4.788], [0.0, 0.0, 4.788], [-7.738, 3.869, 4.788], [-7.738, 0.0, 4.788], [-3.869, 3.869, 4.788], [-3.869, 0.0, 4.788], [0.002, 5.804, 6.195], [0.005, 1.935, 6.19], [-7.736, 5.804, 6.189], [-7.74, 1.935, 6.188], [-3.873, 5.804, 6.191], [-3.87, 1.935, 6.195], [-5.812, 1.934, 7.586], [-9.665, 5.804, 7.587], [-9.67, 1.934, 7.588], [-5.806, 5.803, 7.588], [-1.94, 5.804, 7.586], [-1.928, 1.934, 7.586], [-5.809, -0.001, 8.994], [-9.665, 7.74, 8.994], [-9.665, 3.867, 8.994], [-5.809, 3.87, 8.994], [-1.933, 7.738, 8.984], [-1.933, 3.868, 8.984], [-7.737, -0.001, 10.391], [-7.737, 3.868, 10.391], [-3.867, 0.085, 10.372], [-11.607, 3.956, 10.373], [-11.607, 7.65, 10.374], [-3.867, 3.782, 10.372], [-7.718, 5.803, 11.884], [-7.756, 1.934, 11.884], [-11.582, 1.933, 11.86], [-3.893, 5.803, 11.855], [-3.858, 1.933, 11.874], [-0.008, 5.803, 11.876], [-5.761, 0.03, 13.116], [-5.761, 3.836, 13.116], [-9.713, 7.705, 13.116], [-9.713, 3.899, 13.116], [-1.934, 3.868, 13.053], [-1.935, 7.737, 13.053], [-3.804, 5.802, 14.232], [-0.062, 1.932, 14.232], [-7.722, 1.932, 14.244], [-7.753, 5.802, 14.244], [-2.14, 1.933, 15.328], [-1.729, 5.802, 15.326], [-5.664, 1.933, 15.379], [-9.81, 5.802, 15.379], [-5.78, 5.802, 15.463], [-9.693, 1.933, 15.464], [0.026, 3.836, 16.576], [0.026, 0.029, 16.576], [-3.894, 3.899, 16.575], [-3.894, 7.705, 16.574], [-7.736, 3.868, 16.442], [-7.736, -0.003, 16.442], [-1.942, 5.802, 17.656], [-1.931, 1.932, 17.655], [-6.027, 5.802, 17.81], [-6.005, 1.932, 17.756], [-9.475, 5.802, 17.756], [-9.435, 1.932, 17.819], [-11.555, 5.802, 18.857], [-11.546, 1.932, 18.883], [-3.924, 5.802, 18.892], [-3.93, 1.932, 18.861], [-5.768, 3.872, 20.037], [-5.768, -0.007, 20.037], [-9.722, 3.887, 20.04], [-9.722, 7.716, 20.04], [-1.933, 3.874, 19.92], [-1.933, -0.009, 19.92], [-7.74, 5.802, 21.037], [-7.766, 1.932, 20.946], [-0.174, 5.802, 21.229], [-0.213, 1.932, 21.248], [-3.684, 5.802, 21.262], [-3.657, 1.932, 21.229], [-5.791, 5.802, 22.335], [-5.791, 1.932, 22.209], [-9.688, 5.802, 22.344], [-9.707, 1.932, 22.264], [-0.018, 3.894, 23.474], [-0.018, -0.03, 23.474], [-3.893, 3.869, 23.504], [-3.893, 7.734, 23.504], [-7.754, 3.82, 23.397], [-7.754, 0.044, 23.398]]}}, {"contact_face": "(11-20)", "contact_strains_percent": [0.6, -6.0], "area_angstrom2": 89.8, "formula": "Al48P53Si40Yb31", "electron_barrier_eV": 0.16, "hole_barrier_eV": 2.09, "interface_energy_J_per_m2": 0.11, "rough_electron_barriers_at_the_semiconductors_upper_and_lower_faces_from_the_field_in_its_middle_eV": null, "k_mesh": [4, 2, 1], "largest_force_eV_per_angstrom": 0.154, "relaxation_settled": false, "thickest_mixed_layer_angstrom": 1.1, "contact_atoms": 71, "contact_atoms_over_3.6_angstrom_from_the_semiconductors": 51, "structure_from_the_learned_potential": {"lattice_angstrom": [[7.738, 0.0, 0.0], [0.0, 11.608, 0.0], [-0.098, -0.164, 39.988]], "species": ["Si", "Si", "Si", "Si", "Si", "Si", "Si", "Si", "Si", "Si", "Yb", "Yb", "Yb", "Yb", "Yb", "Yb", "P", "P", "P", "P", "P", "Yb", "Al", "Al", "Al", "Al", "Al", "P", "P", "P", "P", "P", "P", "Al", "Al", "Al", "Al", "Al", "Al", "Al", "P", "P", "P", "P", "P", "P", "Al", "Al", "Al", "Al", "Al", "Al", "P", "P", "P", "P", "P", "P", "Al", "Al", "Al", "Al", "Al", "Al", "P", "P", "P", "P", "P", "P", "Al", "Al", "Al", "Al", "Al", "Al", "P", "P", "P", "P", "P", "P", "Al", "Al", "Al", "Al", "Al", "Al", "P", "P", "P", "P", "P", "P", "Al", "Al", "Al", "Al", "Al", "Al", "P", "P", "P", "P", "P", "P", "Al", "Al", "Al", "Al", "Al", "Al", "P", "P", "P", "P", "P", "P", "Yb", "Yb", "Yb", "Yb", "Yb", "Yb", "Si", "Si", "Si", "Si", "Si", "Si", "Si", "Si", "Si", "Si", "Yb", "Yb", "Yb", "Yb", "Yb", "Yb", "Si", "Si", "Si", "Si", "Si", "Si", "Si", "Si", "Si", "Si", "Yb", "Yb", "Yb", "Yb", "Yb", "Yb", "Si", "Si", "Si", "Si", "Si", "Si", "Si", "Si", "Si", "Si", "Yb", "Yb", "Yb", "Yb", "Yb", "Yb"], "cartesian_positions_angstrom": [[3.981, 4.022, -14.515], [3.98, 7.931, -14.658], [7.806, 4.033, -14.416], [7.808, 7.895, -14.474], [7.822, 0.261, -14.498], [3.968, 0.282, -14.514], [3.949, 6.0, -13.376], [7.759, 9.886, -13.358], [4.03, 9.883, -13.459], [7.856, 5.995, -13.104], [2.072, 3.841, -12.075], [5.796, 4.028, -11.887], [2.142, 8.043, -12.088], [5.864, 0.075, -11.825], [2.027, 0.034, -11.846], [5.765, 7.876, -11.881], [3.386, 5.903, -10.386], [3.961, 9.712, -10.328], [3.931, 2.018, -10.554], [7.853, 9.357, -10.258], [7.797, 2.096, -10.538], [0.459, 6.335, -9.578], [5.839, 1.962, -9.032], [5.854, 9.651, -8.895], [2.001, 1.993, -9.06], [2.072, 9.659, -8.897], [5.365, 5.77, -9.07], [5.814, 7.687, -7.57], [1.95, 7.802, -7.397], [5.753, 3.858, -7.603], [1.864, 3.834, -7.526], [5.855, 0.033, -7.597], [1.965, 0.057, -7.614], [3.897, 0.012, -6.209], [3.859, 3.826, -6.142], [3.947, 7.761, -6.094], [0.037, 0.014, -6.195], [-0.069, 3.871, -6.147], [-0.034, 7.736, -6.105], [2.948, 5.807, -8.078], [3.869, 1.935, -4.788], [3.869, 5.804, -4.788], [3.869, 9.673, -4.788], [0.0, 1.935, -4.788], [0.0, 5.804, -4.788], [0.0, 9.673, -4.788], [5.804, 9.673, -3.42], [5.804, 1.935, -3.42], [5.804, 5.804, -3.42], [1.935, 9.673, -3.42], [1.935, 1.935, -3.42], [1.935, 5.804, -3.42], [5.804, 11.608, -2.052], [5.804, 3.869, -2.052], [5.804, 7.738, -2.052], [1.935, 11.608, -2.052], [1.935, 3.869, -2.052], [1.935, 7.738, -2.052], [0.0, 7.738, -0.684], [0.0, 0.0, -0.684], [0.0, 3.869, -0.684], [3.869, 7.738, -0.684], [3.869, 0.0, -0.684], [3.869, 3.869, -0.684], [0.0, 9.673, 0.684], [0.0, 1.935, 0.684], [0.0, 5.804, 0.684], [3.869, 9.673, 0.684], [3.869, 1.935, 0.684], [3.869, 5.804, 0.684], [1.935, 5.804, 2.052], [1.935, 9.673, 2.052], [1.935, 1.935, 2.052], [5.804, 5.804, 2.052], [5.804, 9.673, 2.052], [5.804, 1.935, 2.052], [1.935, 7.738, 3.42], [1.935, 11.608, 3.42], [1.935, 3.869, 3.42], [5.804, 7.738, 3.42], [5.804, 11.608, 3.42], [5.804, 3.869, 3.42], [3.869, 3.869, 4.788], [3.869, 7.738, 4.788], [3.869, 0.0, 4.788], [7.738, 3.869, 4.788], [7.738, 7.738, 4.788], [7.738, 0.0, 4.788], [3.869, 5.808, 6.162], [3.869, 9.673, 6.155], [3.87, 1.929, 6.162], [7.738, 5.808, 6.164], [7.738, 9.673, 6.157], [7.737, 1.929, 6.161], [5.803, 9.674, 7.524], [1.935, 9.675, 7.524], [1.935, 5.815, 7.534], [5.802, 5.817, 7.535], [1.934, 1.919, 7.532], [5.804, 1.919, 7.534], [5.804, 11.59, 8.915], [1.935, 11.592, 8.915], [5.804, 3.867, 8.884], [1.935, 3.866, 8.884], [1.933, 7.755, 8.913], [5.804, 7.755, 8.914], [0.002, 11.568, 10.284], [3.871, 11.567, 10.284], [0.001, 3.868, 10.236], [3.87, 3.868, 10.236], [3.869, 7.788, 10.28], [0.0, 7.789, 10.281], [3.868, 1.932, 11.683], [7.738, 1.931, 11.684], [3.868, 9.678, 11.826], [7.737, 9.678, 11.826], [7.737, 5.81, 11.676], [3.868, 5.81, 11.676], [5.806, 3.882, 13.051], [1.937, 3.882, 13.051], [5.804, 7.742, 13.09], [1.935, 7.742, 13.09], [1.937, 11.617, 13.115], [5.806, 11.617, 13.115], [7.737, 5.824, 14.569], [3.869, 5.824, 14.569], [7.737, 1.996, 14.579], [3.869, 1.996, 14.578], [0.003, 7.852, 15.645], [3.873, 7.852, 15.646], [3.873, 11.556, 15.644], [0.003, 11.556, 15.645], [7.739, 3.917, 15.846], [3.871, 3.917, 15.846], [5.805, 5.845, 16.975], [1.936, 5.845, 16.974], [5.806, 9.723, 16.884], [1.938, 9.723, 16.882], [5.804, 1.947, 16.936], [1.936, 1.947, 16.934], [7.741, 7.777, 18.139], [3.87, 7.778, 18.141], [0.004, 3.783, 18.265], [3.872, 3.783, 18.267], [0.002, 0.128, 18.119], [3.87, 0.126, 18.118], [7.74, 9.767, 19.334], [3.866, 9.767, 19.339], [7.735, 5.812, 19.399], [3.868, 5.812, 19.401], [5.804, 0.163, 20.505], [1.934, 0.168, 20.503], [5.806, 3.875, 20.605], [1.932, 3.877, 20.606], [5.802, 7.803, 20.596], [1.934, 7.798, 20.595], [7.736, 2.01, 21.854], [3.867, 2.0, 21.842], [0.012, 9.697, 21.756], [3.861, 9.689, 21.771], [-0.001, 5.948, 21.84], [3.87, 5.955, 21.846], [7.736, 3.959, 23.09], [3.863, 3.952, 23.059], [7.735, 11.655, 23.032], [3.861, 11.651, 23.035], [5.826, 5.891, 24.223], [1.906, 5.899, 24.235], [5.827, 9.631, 24.117], [1.905, 9.646, 24.178], [5.808, 1.985, 24.306], [1.918, 1.987, 24.314]]}, "structure_relaxed_in_r2scan": {"lattice_angstrom": [[7.738, 0.0, 0.0], [0.0, 11.608, 0.0], [-0.011, -0.177, 38.859]], "species": ["Si", "Si", "Si", "Si", "Si", "Si", "Si", "Si", "Si", "Si", "Yb", "Yb", "Yb", "Yb", "Yb", "Yb", "P", "P", "P", "P", "P", "Yb", "Al", "Al", "Al", "Al", "Al", "P", "P", "P", "P", "P", "P", "Al", "Al", "Al", "Al", "Al", "Al", "Al", "P", "P", "P", "P", "P", "P", "Al", "Al", "Al", "Al", "Al", "Al", "P", "P", "P", "P", "P", "P", "Al", "Al", "Al", "Al", "Al", "Al", "P", "P", "P", "P", "P", "P", "Al", "Al", "Al", "Al", "Al", "Al", "P", "P", "P", "P", "P", "P", "Al", "Al", "Al", "Al", "Al", "Al", "P", "P", "P", "P", "P", "P", "Al", "Al", "Al", "Al", "Al", "Al", "P", "P", "P", "P", "P", "P", "Al", "Al", "Al", "Al", "Al", "Al", "P", "P", "P", "P", "P", "P", "Yb", "Yb", "Yb", "Yb", "Yb", "Yb", "Si", "Si", "Si", "Si", "Si", "Si", "Si", "Si", "Si", "Si", "Yb", "Yb", "Yb", "Yb", "Yb", "Yb", "Si", "Si", "Si", "Si", "Si", "Si", "Si", "Si", "Si", "Si", "Yb", "Yb", "Yb", "Yb", "Yb", "Yb", "Si", "Si", "Si", "Si", "Si", "Si", "Si", "Si", "Si", "Si", "Yb", "Yb", "Yb", "Yb", "Yb", "Yb"], "cartesian_positions_angstrom": [[3.878, 3.912, -14.046], [3.882, 7.952, -14.46], [7.732, 3.992, -13.996], [7.731, 7.912, -14.259], [7.75, 0.379, -14.04], [3.883, 0.404, -14.042], [3.839, 6.015, -13.072], [7.717, 9.892, -13.049], [3.915, 9.888, -13.12], [7.77, 6.026, -12.761], [1.966, 3.904, -11.822], [5.726, 4.125, -11.686], [2.04, 8.059, -12.056], [5.807, 0.138, -11.718], [1.966, 0.079, -11.71], [5.7, 7.921, -11.882], [3.468, 6.0, -10.726], [3.925, 9.75, -10.429], [3.89, 2.052, -10.478], [7.813, 9.473, -10.342], [7.752, 2.083, -10.47], [0.323, 6.681, -9.618], [5.822, 1.991, -8.992], [5.821, 9.676, -8.932], [1.961, 1.982, -9.016], [2.051, 9.685, -8.937], [5.334, 5.794, -8.986], [5.858, 7.736, -7.571], [1.978, 7.782, -7.489], [5.799, 3.866, -7.557], [1.905, 3.832, -7.526], [5.829, 0.032, -7.602], [1.949, 0.036, -7.599], [3.888, 0.006, -6.204], [3.887, 3.846, -6.167], [3.952, 7.738, -6.147], [0.013, 0.008, -6.202], [-0.033, 3.871, -6.166], [0.009, 7.742, -6.136], [2.882, 5.772, -8.372], [3.869, 1.935, -4.788], [3.869, 5.804, -4.788], [3.869, 9.673, -4.788], [0.0, 1.935, -4.788], [0.0, 5.804, -4.788], [0.0, 9.673, -4.788], [5.804, 9.673, -3.42], [5.804, 1.935, -3.42], [5.804, 5.804, -3.42], [1.935, 9.673, -3.42], [1.935, 1.935, -3.42], [1.935, 5.804, -3.42], [5.804, 11.608, -2.052], [5.804, 3.869, -2.052], [5.804, 7.738, -2.052], [1.935, 11.608, -2.052], [1.935, 3.869, -2.052], [1.935, 7.738, -2.052], [0.0, 7.738, -0.684], [0.0, 0.0, -0.684], [0.0, 3.869, -0.684], [3.869, 7.738, -0.684], [3.869, 0.0, -0.684], [3.869, 3.869, -0.684], [0.0, 9.673, 0.684], [0.0, 1.935, 0.684], [0.0, 5.804, 0.684], [3.869, 9.673, 0.684], [3.869, 1.935, 0.684], [3.869, 5.804, 0.684], [1.935, 5.804, 2.052], [1.935, 9.673, 2.052], [1.935, 1.935, 2.052], [5.804, 5.804, 2.052], [5.804, 9.673, 2.052], [5.804, 1.935, 2.052], [1.935, 7.738, 3.42], [1.935, 11.608, 3.42], [1.935, 3.869, 3.42], [5.804, 7.738, 3.42], [5.804, 11.608, 3.42], [5.804, 3.869, 3.42], [3.869, 3.869, 4.788], [3.869, 7.738, 4.788], [3.869, 0.0, 4.788], [7.738, 3.869, 4.788], [7.738, 7.738, 4.788], [7.738, 0.0, 4.788], [3.869, 5.801, 6.201], [3.869, 9.676, 6.198], [3.869, 1.934, 6.202], [7.738, 5.801, 6.201], [7.738, 9.676, 6.198], [7.738, 1.934, 6.202], [5.803, 9.679, 7.6], [1.934, 9.679, 7.6], [1.934, 5.805, 7.603], [5.803, 5.805, 7.603], [1.934, 1.928, 7.603], [5.803, 1.928, 7.604], [5.803, 11.613, 9.023], [1.933, 11.613, 9.024], [5.803, 3.863, 9.018], [1.932, 3.863, 9.018], [1.933, 7.741, 9.002], [5.803, 7.741, 9.002], [-0.002, 11.518, 10.422], [3.868, 11.518, 10.422], [-0.002, 3.892, 10.412], [3.868, 3.892, 10.41], [3.868, 7.819, 10.392], [-0.002, 7.821, 10.393], [3.868, 1.936, 11.918], [7.737, 1.936, 11.92], [3.868, 9.666, 11.934], [7.737, 9.667, 11.935], [7.737, 5.833, 11.874], [3.868, 5.831, 11.87], [5.802, 3.928, 13.188], [1.933, 3.928, 13.188], [5.8, 7.779, 13.135], [1.934, 7.779, 13.135], [1.933, 11.574, 13.16], [5.802, 11.574, 13.16], [7.736, 5.916, 14.381], [3.868, 5.916, 14.381], [7.737, 1.921, 14.324], [3.867, 1.922, 14.323], [-0.003, 7.975, 15.444], [3.866, 7.97, 15.451], [3.867, 11.474, 15.447], [-0.002, 11.473, 15.449], [7.735, 3.919, 15.557], [3.866, 3.918, 15.558], [5.8, 5.831, 16.688], [1.933, 5.831, 16.689], [5.799, 9.757, 16.776], [1.933, 9.755, 16.775], [5.8, 1.96, 16.536], [1.932, 1.962, 16.536], [7.736, 7.782, 17.806], [3.866, 7.782, 17.812], [-0.004, 3.681, 17.96], [3.867, 3.686, 17.961], [-0.001, 0.248, 17.855], [3.864, 0.245, 17.854], [7.737, 9.793, 19.015], [3.866, 9.792, 19.026], [7.733, 5.784, 19.021], [3.867, 5.786, 19.033], [5.799, 0.045, 20.157], [1.933, 0.044, 20.161], [5.799, 3.975, 20.208], [1.931, 3.975, 20.21], [5.804, 7.8, 20.068], [1.928, 7.796, 20.071], [7.734, 2.017, 21.135], [3.867, 2.006, 21.136], [-0.001, 9.579, 21.37], [3.864, 9.55, 21.398], [-0.009, 6.046, 21.396], [3.872, 6.073, 21.423], [7.731, 3.946, 22.48], [3.865, 3.939, 22.461], [7.731, 11.68, 22.438], [3.869, 11.67, 22.449], [5.826, 5.779, 23.662], [1.903, 5.79, 23.634], [5.824, 9.774, 23.594], [1.908, 9.785, 23.612], [5.814, 1.992, 23.538], [1.916, 1.989, 23.527]]}}], "notes_on_the_results": {"why_null": "Values of barrier_standard_error_eV, barrier_standard_error_is and rough_electron_barriers_at_the_semiconductors_upper_and_lower_faces_from_the_field_in_its_middle_eV that aren't known to be sound are left out.", "notes": ["in cells 1, 2 and 3 the two interfaces together are rich in the semiconductor's anions, as the search could choose among a face's endings and add atoms; a real contact with fewer to draw on could have another barrier", "the relaxation of cells 2 and 3 stopped before it had settled, so those values aren't a fully relaxed interface's", "at electron barriers under 0.04 eV the Fermi level is inside r²SCAN's own conduction band, whose electrons may hold the barrier up", "a negative interface energy may mean that the two crystals gain by reacting, or may come from where a free chemical potential was put in its range. The barrier is that of the arrangements found, and another search could give a different one", "the search could add or remove atoms at the chemical potentials given, as if from a reservoir, and the interface energy includes what that gained; had the two crystals been their only source, with pure elements left over, the same cells would give 0.90 J/m², or less if those elements reacted in turn", "the learned potential has this contact's own cell up to 6% from r²SCAN's, so its choice of cells is less sure"]}, "run_times": ["structure search with the learned potential PET-MAD, 4 runs (104 to 184 atoms): 433 to 1,006 s each on 16 vCPUs (AMD EPYC).", "r²SCAN relaxation in our DFT code, 3 runs (104 to 184 atoms): 1,606 to 4,724 s each on 16 vCPUs (AMD EPYC).", "r²SCAN single point in our DFT code, 3 runs (104 to 184 atoms): 740 to 2,110 s each on 16 vCPUs (AMD EPYC).", "r²SCAN relaxation of the bulk contact, strained and unstrained, in our DFT code, 3 runs (8 atoms): 94 to 136 s each on 4 vCPUs (AMD EPYC)."]}